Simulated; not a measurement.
{"formula": "BaSc2Ni9", "space_group": "R-3m", "property": "electric field gradients and quadrupole couplings", "method": {"name": "r²SCAN", "program": "our DFT code", "known_error": "In our tests on 74 crystals, none a known magnet or with a U, 83 quadrupole couplings lay typically 10% from the measured ones, but small ones can be far off, and in four salts with nearly degenerate d orbitals Fe's Mössbauer splittings were mostly 1.6 to 3 times too large."}, "notes": ["The gradients are for atoms at rest. Vzz is the tensor's principal value of largest size. A coupling is the size of eQVzz/h, for the isotope's tabulated quadrupole moment Q (Stone, IAEA, INDC(NDS)-0833, 2021). A site's number counts its element's sites in the structure's order.", "The gradients are those of the magnetic state, whose order, uneven filling of the orbitals or slight distortion can give a site a gradient or an asymmetry that the structure's symmetry forbids. Where it makes a site's atoms differ, the largest is given. An NQR line leaves out the hyperfine field of that order, which would split it."], "caution": "Some of these results are doubtful; see the notes after them.", "structure": {"cell": {"a": 4.944, "c": 23.674}, "sites": [["Ba", "3a", 0, 0, 0], ["Sc", "6c", 0, 0, 0.1427], ["Ni", "3b", 0, 0, 0.5], ["Ni", "6c", 0, 0, 0.3329], ["Ni", "18h", 0.1645, 0.8355, 0.2464]], "relaxed_in": "r²SCAN", "starting_structure": "a guess, made by putting other elements into a known structure and scaling its cell"}, "values": {"sites": {"Ba": {"Vzz_1e21_V_per_m2": 0.65, "asymmetry": 0.0, "isotope": "137Ba", "quadrupole_coupling_size_MHz": 3.7, "highest_NQR_line_MHz": 1.85}, "Sc": {"Vzz_1e21_V_per_m2": 1.18, "asymmetry": 0.0, "Vzz_axis": "along c", "isotope": "45Sc", "quadrupole_coupling_size_MHz": 6.27, "highest_NQR_line_MHz": 1.34}, "Ni1": {"Vzz_1e21_V_per_m2": -1.04, "asymmetry": 0.0, "isotope": "61Ni", "quadrupole_coupling_size_MHz": 4.06, "highest_NQR_line_MHz": 2.03}, "Ni2": {"Vzz_1e21_V_per_m2": -3.51, "asymmetry": 0.0, "isotope": "61Ni", "quadrupole_coupling_size_MHz": 13.8, "highest_NQR_line_MHz": 6.88}, "Ni3": {"Vzz_1e21_V_per_m2": -2.98, "asymmetry": 0.63, "isotope": "61Ni", "quadrupole_coupling_size_MHz": 11.7, "highest_NQR_line_MHz": 6.22}}}, "ground_state": {"method": "r²SCAN", "program": "our DFT code", "energy_above_hull_meV_per_atom": 101, "magnetic_order": "ferromagnetic"}, "notes_on_the_results": {"notes": ["The gradient at Ni1, Ni2 and Ni3 is less sure than the known error says. In our repeats of gradients over 0.3 × 10²¹ V/m² that passed our other checks, our DFT code's and VASP's sizes differed by over a quarter at 17 of 48 sites of Ni and 12 of 44 of Ir, against 4% of all others.", "At Ba, Ni1, Ni2 and Ni3, a coarser mesh of k-points may change the gradient by up to a quarter, or by 0.04 × 10²¹ V/m² where it is small.", "The remaining notes are on the crystal's structure and ground state.", "DFT often gives a metal weak moments that the real one lacks, so this one's may not be real."]}, "run_times": {"this_property": ["Our DFT code, r²SCAN single point with electric field gradients, 2 runs (12 atoms, spin-polarised): 20 s (500 k-points) and 46 s (1,323 k-points) on 16 vCPUs (AMD EPYC)."]}}